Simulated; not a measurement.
{"formula": "KScS2", "space_group": "R-3m", "property": "Seebeck coefficient against doping and temperature", "of": {"carriers": "holes"}, "method": {"name": "Boltzmann equation at a constant relaxation time, on r²SCAN's bands with spin–orbit coupling", "program": "The DFT code and BoltzTraP2 26.3.1", "known_error": "In our only tests with gaps over 1 eV in r²SCAN, on three oxides and TiCoSb, whose gaps reach 2.2 eV, it fell short of all 14 measured coefficients, typically by a third."}, "notes": ["BoltzTraP2 interpolated the bands from 271 k-points that symmetry leaves distinct, and misses further points near the edges by about 1 meV.", "Each mass is that of one parabolic band with as many holes and the same conductivity or Seebeck coefficient.", "While one sign of carrier conducts, the coefficient depends on how the relaxation time changes with energy, and not on its length. The second set of values has scattering in proportion to the density of states, which in doped crystals missed measurements by more, nearly always falling short, and sometimes had the wrong sign.", "The highest power factor is sought among the dopings of 10¹⁷ to 10²¹ per cm³ that give the coefficient the carriers' own sign, and leave the Fermi level within 0.5 eV of the gap.", "Doping only moves the Fermi level in the static crystal's bands, which is crude at 10²¹ per cm³. Phonon drag and polarons are left out, and whether the crystal can be so doped or so heated isn't calculated.", "The remaining notes are on the crystal's structure and ground state.", "The gap in r²SCAN is typically 20 to 30% too narrow, by our tests."], "caution": "Some of these results are doubtful; see the notes after them.", "structure": {"cell": {"a": 3.827, "c": 21.758}, "sites": [["K", "3a", 0, 0, 0], ["Sc", "3b", 0, 0, 0.5], ["S", "6c", 0, 0, 0.231]], "relaxed_in": "r²SCAN", "starting_structure": "a measured one from the Crystallography Open Database"}, "values": {"net_doping_per_cm3": [1e+18, 1e+19, 1e+20, 1e+21], "seebeck_coefficient_microvolt_per_K": {"300 K": [519, 327, 168, 44], "600 K": [639, 442, 252, 83], "900 K": [693, 495, 300, 122]}, "seebeck_coefficient_with_scattering_by_density_of_states_microvolt_per_K": {"300 K": [417, 227, 89, 33], "600 K": [551, 356, 180, 49], "900 K": [621, 424, 234, 69]}, "seebeck_coefficient_by_axis_microvolt_per_K": {"a": {"300 K": [521, 329, 170, 44], "600 K": [641, 444, 253, 81], "900 K": [693, 495, 299, 117]}, "c": {"300 K": [487, 293, 120, 15], "600 K": [587, 390, 203, 167], "900 K": [707, 510, 326, 237]}}, "conductivity_over_relaxation_time_1e18_per_ohm_m_s": {"300 K": [0.036, 0.35, 3.3, 29], "600 K": [0.032, 0.32, 3.1, 27], "900 K": [0.029, 0.29, 2.8, 24]}, "conductivity_over_relaxation_time_by_axis_1e18_per_ohm_m_s": {"a": {"300 K": [0.05, 0.5, 4.7, 44], "600 K": [0.046, 0.46, 4.5, 40], "900 K": [0.042, 0.41, 4.1, 35]}, "c": {"300 K": [0.006, 0.058, 0.46, 1.1], "600 K": [0.0036, 0.036, 0.31, 1.7], "900 K": [0.0029, 0.029, 0.27, 2.6]}}, "fermi_level_below_the_valence_band_top_eV": {"300 K": [-0.08, -0.02, 0.06, 0.23], "600 K": [-0.24, -0.12, 0.01, 0.22], "900 K": [-0.42, -0.24, -0.05, 0.19]}, "conductivity_mass_in_electron_masses": {"300 K": [0.79, 0.81, 0.86, 0.96], "600 K": [0.89, 0.89, 0.91, 1.0], "900 K": [0.98, 0.98, 1.0, 1.2]}, "seebeck_mass_in_electron_masses": {"300 K": [1.2, 1.3, 1.6, 1.5], "600 K": [1.5, 1.5, 1.6, 1.4], "900 K": [1.6, 1.6, 1.6, 1.5]}, "highest_power_factor_over_relaxation_time_1e10_W_per_m_K2_s": {"300 K": 11, "600 K": 26, "900 K": 39}, "doping_at_that_power_factor_per_cm3": {"300 K": 3e+20, "600 K": 4e+20, "900 K": 5e+20}, "seebeck_coefficient_at_that_power_factor_microvolt_per_K": {"300 K": 111, "600 K": 153, "900 K": 165}, "gap_of_these_bands_eV": 2.1}, "ground_state": {"method": "r²SCAN", "program": "dft", "energy_above_hull_meV_per_atom": 0, "magnetic_order": "none"}, "notes_on_the_results": {"notes": ["The bands have a gap of 2.10 eV, against a gap of 2.13 eV without spin–orbit coupling.", "Within 0.3 eV of their top, the valence bands have maxima at Γ (one valley) and at Γ (one valley, 0.06 eV lower).", "The values without an axis are for grains of all orientations side by side. It can conduct under 5% as well along c as it does at best, so the coefficient there is of little use."]}, "run_times": {"this_property": ["r²SCAN+SOC single point with band energies (4 atoms, 108 k-points, bands at 50 k-points): 11 s on 4 vCPUs (AMD EPYC).", "r²SCAN+SOC single point with band energies, 2 runs (4 atoms, 108 k-points): 7 s (bands at 151 k-points) and 7 s (bands at 110 k-points) on 16 vCPUs (AMD EPYC).", "BoltzTraP2, band interpolation and Boltzmann transport (4 atoms, 6 bands, 271 irreducible k-points): 6 s on 4 vCPUs (AMD EPYC).", "BoltzTraP2, band interpolation and search for valleys (4 atoms, 6 bands, 271 irreducible k-points): 4 s on 4 vCPUs (AMD EPYC).", "Together these used 5.1 vCPU-minutes."]}}